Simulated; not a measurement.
{"formula": "Mn2SiO4", "space_group": "Pnma", "property": "relaxed structure and ground state", "method": {"name": "AM05", "program": "VASP 6.6.1", "in_general": "The crystal is relaxed with density functional theory in VASP, a plane-wave PAW code, using AM05, a GGA functional, with spin. DFT starts from a learned potential's guess (PET-MAD or PET-OMat) where that lies near the starting structure, and from the starting structure too where the guess goes far. A few collinear magnetic orders are tried wherever a moment survives, and the relaxation keeps the starting symmetry unless such an order lowers it. All this is at 0 K, for perfectly ordered crystals, without zero-point energy, spin–orbit coupling, a Hubbard U or long-range dispersion forces. VASP gives the energies, forces and stresses, and our own optimiser moves the atoms and the cell, with the stress corrected for the finite cutoff."}, "values": {"volume_Å3_per_atom": 11.4, "density_g_per_cm3": 4.2, "band_gap_eV": 1.3, "least_direct_gap_eV": 1.34, "magnetic_order": "antiferromagnetic", "net_spin_moment_μB_per_formula_unit": 0.0, "largest_atomic_spin_moment_μB": 4.09}, "structure": {"cell": {"a": 10.504, "b": 6.219, "c": 4.886}, "sites": [["Mn", "4a", 0, 0, 0], ["Mn", "4c", 0.2176, 0.25, 0.4836], ["Si", "4c", 0.4035, 0.25, 0.9256], ["O", "4c", 0.0492, 0.25, 0.7121], ["O", "4c", 0.4057, 0.25, 0.2594], ["O", "8d", 0.1643, 0.538, 0.2837]], "relaxed_in": "AM05", "starting_structure": "a measured one from the Crystallography Open Database", "before_relaxation": {"space_group": "Pnma", "cell": {"a": 10.6, "b": 6.258, "c": 4.903}, "sites": [["Mn", "4a", 0, 0, 0], ["Mn", "4c", 0.2197, 0.25, 0.488], ["Si", "4c", 0.4034, 0.25, 0.9275], ["O", "4c", 0.044, 0.25, 0.711], ["O", "4c", 0.4069, 0.25, 0.2577], ["O", "8d", 0.1636, 0.5417, 0.2874]]}}, "measured": ["Measured at an unlisted temperature: a = 10.600 Å, b = 6.258 Å and c = 4.903 Å (Yamazaki and Toraya, Journal of Applied Crystallography, 1999; COD 9015849). The relaxed volume is 1.9% smaller. In the measured cell, the relaxed fractional coordinates put every atom within 0.06 Å of its measured place."], "notes_on_the_results": {"notes": ["Relaxed Mn₂SiO₄: space group Pnma, 28 atoms in the primitive cell, 11.40 Å³ per atom, 4.20 g/cm³", "Neighbours: Mn1 has 6 O (2 at 2.16, 2 at 2.19 and 2 at 2.23 Å) [MnO₆ octahedron, angles 73 to 107°]. Mn2 has 6 O at 2.09 to 2.33 Å [MnO₆ octahedron, uneven bonds, angles 69 to 116°]. Si has 4 O (1 at 1.63, 2 at 1.65 and 1 at 1.67 Å) [SiO₄ tetrahedron, angles 103 to 115°]. O1 has 1 Si at 1.67 Å and 3 Mn (1 at 2.09 and 2 at 2.16 Å). O2 has 1 Si at 1.63 Å and 3 Mn (2 at 2.19 and 1 at 2.26 Å). O3 has 1 Si at 1.65 Å and 3 Mn (1 at 2.12, 1 at 2.23 and 1 at 2.33 Å). The shortest Mn–Si distance is 2.79 Å, Mn–Mn 3.11 Å and Si–Si 3.78 Å.", "Elemental O couldn't be calculated in AM05, so there is no formation energy.", "Magnetism: antiferromagnetic, with no net moment. Spins are parallel out to 3.35 Å, and opposed in all of the Mn1–Mn2 pairs at 3.64 Å and in all at 3.74 Å. The spins form alternating (001) layers, 2.4 Å apart. The moments within atomic spheres, whose radii are about 0.4 of each atom's shortest bond and so grow with it, are Mn1 ±4.09, Mn2 ±4.03, O1 ±0.04, O2 ±0.08 μB.", "This is the lowest state found from 34 collinear starts. On the structure relaxed from parallel spins, rougher runs with fewer k-points give the states these energies in meV per Mn, by the share of pairs that are opposed: this order (none of Mn1–Mn1 at 3.12 Å and all of Mn1–Mn2 at 3.68 Å), −68; half of Mn1–Mn1 at 3.12 Å and 3/4 of Mn1–Mn2 at 3.68 Å, −65; all of Mn1–Mn1 at 3.12 Å, half of Mn1–Mn2 at 3.68 Å, all of Mn1–Mn1 at 5.80 Å and all at 5.84 Å, −65; parallel, 0. With each relaxed and with the full k-points, this state lies 73 meV per Mn below parallel spins. The list leaves out further states, from −64 up.", "By our own fit to the orders' energies, the Mn1–Mn1 pairs at 3.12 Å favour opposed spins, yet this order has them parallel. So a non-collinear order, which this search leaves out, is likely to be lower.", "Band gap (AM05): 1.30 eV, indirect, from the zone-boundary point k = (0, 0, 0.5) to Γ. The least direct gap is 1.34 eV, at Γ. Here k is in the reciprocal axes of the conventional cell."]}, "run_times": {"this_calculation": ["The learned potential PET-OMat, first guess at the structure, which DFT may not use (28 atoms): 11 s on 4 vCPUs (Intel Xeon).", "VASP, AM05 single point, 40 runs (spin-polarised): from 95 s (28 atoms, 36 k-points, light settings) to 12 min (56 atoms, 16 k-points, light settings) on 32 vCPUs, summing to 2.3 h.", "The learned potential PET-OMat, finite-difference Hessian to precondition DFT's relaxation, 3 runs (28 atoms): 10 to 14 s each on 4 vCPUs, summing to 34 s.", "VASP, AM05 relaxation, 3 runs (28 atoms, spin-polarised, 4 steps): from 5.6 min to 11 min (both of those: 18 k-points) on 32 vCPUs (AMD EPYC), summing to 28 min.", "VASP, AM05 single point with band energies (28 atoms, 72 k-points, bands at 109 k-points, spin-polarised): 15 min on 32 vCPUs (Intel Xeon).", "Together these used 97 vCPU-hours."]}}